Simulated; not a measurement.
{"formula": "Rb2PbCe2S6", "space_group": "C2/m", "property": "band gap", "method": {"name": "HSE06, without phonons or spin–orbit coupling, but for the values that name the coupling", "program": "dft", "known_error": "In our three tests on gaps that end in an empty f level, HSE06 without spin–orbit coupling lay 0 to 1.1 eV above the measured optical gap."}, "notes": ["HSE06's band edges were sought on its k-mesh, at points where the ground state's bands lie at or near their edges, and where its own levels pointed to a narrower gap. So a place that symmetry doesn't fix is usually taken from those bands, and is only rough.", "The change that spin–orbit coupling makes to the gap is from HSE06 made self-consistent with it.", "Coordinates of k are in the reciprocal axes of the conventional cell.", "The remaining notes are on the crystal's structure and ground state.", "r²SCAN leaves the 4f electron of trivalent Ce at the Fermi level, which can make an insulator a metal. A partly filled 4f shell has several states in r²SCAN, and a calculation can end in one that is up to 0.1 eV per atom above the lowest."], "caution": "The crystal's structure or ground state is in some doubt; see the notes after the results.", "structure": {"cell": {"a": 7.142, "b": 12.464, "c": 7.954, "beta": 106.05}, "sites": [["Rb", "4g", 0, 0.1581, 0], ["Pb", "2c", 0, 0, 0.5], ["Ce", "4h", 0, 0.3345, 0.5], ["S", "4i", 0.2972, 0, 0.3059], ["S", "8j", 0.2361, 0.1801, 0.6918]], "relaxed_in": "r²SCAN+rVV10", "starting_structure": "a calculated one from the Alexandria database"}, "values": {"band_gap_eV": 1.88, "gap_type": "indirect, but nearly direct", "valence_top_at": "near k = (0.03, 0.24, 0.04)", "conduction_bottom_at": "zone-boundary point k = (0, 0, 0.5)", "least_direct_gap_eV": 1.9, "least_direct_gap_at": "zone-boundary point k = (0, 0, 0.5)", "band_gap_with_spin_orbit_eV": 1.74, "least_direct_gap_with_spin_orbit_eV": 1.76}, "ground_state": {"method": "r²SCAN+rVV10", "program": "dft", "energy_above_hull_meV_per_atom": 41, "band_gap_eV": 1.06, "band_gap_with_spin_orbit_eV": 0.97, "magnetic_order": "none"}, "notes_on_the_results": {"notes": ["The remaining notes are on the crystal's structure and ground state.", "Its Ce comes out tetravalent, with no moment, which is doubtful in a compound without N, O, F or Cl: in our tests Ce was trivalent in all 30 such compounds that had a gap and a measured structure, though most of their formulas ask for that. So the real crystal, if it exists, may have moments on Ce, and then a narrower gap or none, whatever the method's usual error."]}, "run_times": {"this_property": ["HSE06 single point with band energies, 2 runs (11 atoms): 36 s (18 k-points, bands at 1 k-point) and 2.5 min (48 k-points, bands at 4 k-points) on 16 vCPUs (AMD EPYC).", "HSE06+SOC single point with band energies (11 atoms, 18 k-points, bands at 1 k-point): 8.9 min on 16 vCPUs (Intel Xeon).", "Together these used 3.2 vCPU-hours."]}}